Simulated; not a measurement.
{"formula": "CaIn2SnO6", "space_group": "R3", "property": "surface energy and band edges", "of": {"face": "(1 0 -1 1)", "terminations": ["Ca, with O at 0.45 Å beneath it as cut", "O, with In at 0.39 Å beneath it as cut"]}, "method": {"name": "r²SCAN on a slab", "program": "dft"}, "notes": ["The cut breaks 10.5 Ca–O (2.26 to 2.44 Å) and 10.5 In–O (2.11 to 2.28 Å) bonds per nm², for the two new faces together.", "The slab's two sides differ, so its energy and stress are their means, and any pair of numbers is in the order of the terminations.", "The slab is bare and stoichiometric. A learned potential (PET-OMat) chose its cut.", "The values leave out spin–orbit coupling.", "The remaining notes are on the crystal's structure and ground state.", "The gap of an oxide of Zn, Cd, In or tetravalent Sn in r²SCAN is often half the real one."], "caution": "Some of these results are doubtful; see the notes after them.", "values": {"mean_surface_energy_J_per_m2": null, "ionisation_energy_eV": null, "electron_affinity_eV": null}, "structure": {"cell": {"a": 5.53, "c": 14.744}, "sites": [["Ca", "3a", 0, 0, 0], ["In", "3a", 0, 0, 0.2156], ["In", "3a", 0, 0, 0.7206], ["Sn", "3a", 0, 0, 0.5128], ["O", "9b", 0.0118, 0.3579, 0.7827], ["O", "9b", 0.0635, 0.6897, 0.2755]], "relaxed_in": "r²SCAN", "starting_structure": "a calculated one from the Alexandria database", "slab": {"atoms": 50, "thickness_A": 22.8, "surface_cell": {"a": 5.53, "b": 5.86, "gamma": 118.2}}}, "ground_state": {"method": "r²SCAN", "program": "dft", "energy_above_hull_meV_per_atom": 35, "magnetic_order": "none"}, "notes_on_the_results": {"notes": ["As cut, the slab has an electric field inside, from a polar cut or from charge that passes between its sides, and it wasn't relaxed. Another termination of this face needn't have one. Such a field tilts a slab's levels, and makes its energy depend on its thickness. So its figures are unreliable, and none is given as a value."], "on_the_method": {"known_error": "None applies, since it gives no value."}}, "run_times": {"this_property": ["The learned potential PET-OMat, first guess at the structure, which DFT may not use (10 atoms): 13 s on 4 vCPUs (AMD EPYC).", "The learned potential PET-OMat, screening and relaxations of candidate slabs, 6 runs (at most 128 atoms): from 52 s (1 face) to 4.4 min (14 faces) on 16 vCPUs, summing to 12 min.", "r²SCAN single point, 17 runs: from 11 s (50 atoms, 16 k-points, cell with vacuum) to 10 min (90 atoms, 50 k-points, cell with vacuum) on 16 vCPUs, summing to 22 min.", "r²SCAN single point, 6 runs (10 atoms): from 12 s (80 k-points) to 18 s (96 k-points) on 4 vCPUs, summing to 87 s.", "r²SCAN relaxation in a fixed cell, 2 runs (6 k-points, cell with vacuum): 33 s (40 atoms, 5 steps) and 37 s (60 atoms, 6 steps) on 16 vCPUs (Intel Xeon).", "r²SCAN single point with band energies (60 atoms, 12 k-points, bands at 29 k-points, cell with vacuum): 63 s on 16 vCPUs (AMD EPYC).", "r²SCAN single point with band energies (10 atoms, 4×4×4 k-mesh, bands at 1 k-point): 8 s on 4 vCPUs (AMD EPYC).", "HSE06 single point with band energies (10 atoms, 4×4×4 k-mesh, bands at 1 k-point): 22 s on 16 vCPUs (AMD EPYC).", "HSE06 single point (40 atoms, 6 k-points, cell with vacuum): 63 s on 16 vCPUs (AMD EPYC).", "Together these used 10 vCPU-hours.", "These runs were for 7 cuts of its faces together."]}}